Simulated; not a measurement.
{"formula": "CoCl2", "space_group": "R-3m", "property": "the electronic and static permittivities, Born charges and optical vibrations at Γ", "method": {"name": "the dielectric response, starting from the crystal as relaxed in r²SCAN+U+rVV10 (U = 2.3 eV on Co)", "program": "our DFT code", "run_in": "PBEsol+U", "as_run": ["Perturbation theory here doesn't take r²SCAN+U+rVV10 with spin, so the crystal was relaxed again in PBEsol+U, with a U of 3.32 eV on Co. Its cell is then 5.8% larger, and its gap on the k-mesh is 2.32 eV."], "by_quantity": ["birefringence: PBEsol+U, of the electrons alone, at long wavelengths, on the crystal relaxed again in that, with a U of 3.32 eV on Co; relaxed again to a c axis 7% longer than its ground state's; in size", "electronic permittivity, static permittivity: PBEsol+U, on the crystal relaxed again in that, with a U of 3.32 eV on Co; relaxed again to a c axis 7% longer than its ground state's", "refractive index: PBEsol+U, of the electrons alone, at long wavelengths, on the crystal relaxed again in that, with a U of 3.32 eV on Co; relaxed again to a c axis 7% longer than its ground state's"], "in_general": "Perturbation theory gives the electronic permittivity and Born charges, without dispersion corrections. Where it can't take the ground state's functional, the crystal is relaxed in another. Harmonic vibrations give the ions' part. Against measurements, r²SCAN's electronic permittivity was typically 5% off (HSE06's 2%), at worst 31% high or 66% low, and the top frequency 3%. Across 120 crystals, r²SCAN's static permittivity was typically 4% off below 20, and 21% above. Our DFT code gives the electrons' response and force constants. A repeat uses VASP. Our own scripts take slopes where VASP gives only forces or Berry phases, impose symmetry and sum rules, find the modes, and apply Gonze and Lee's formulas.", "caveats": ["In our tests on other crystals, without a U, PBEsol's electronic permittivity was typically 10% above measurement, and more at narrow gaps."]}, "notes": ["Our DFT code calculated the response to a field and the vibrations at Γ by perturbation theory in PBEsol+U, for the relaxed crystal, in its magnetic order."], "caution": "Some of these results are doubtful; see the notes after them.", "values": {"electronic_permittivity": "3.62 (relaxed again to a c axis 7% longer than its ground state's)", "static_permittivity": "5.4 (relaxed again to a c axis 7% longer than its ground state's)", "refractive_index": "1.902 (relaxed again to a c axis 7% longer than its ground state's)", "birefringence": "0.329 (relaxed again to a c axis 7% longer than its ground state's)", "lowest_optical_vibration_at_Γ_in_cm⁻¹": "163 (relaxed again to a c axis 7% longer than its ground state's)", "highest_vibration_at_Γ_without_the_longitudinal_shift_in_cm⁻¹": "249 (relaxed again to a c axis 7% longer than its ground state's)", "highest_vibration_at_Γ_with_the_longitudinal_shift_in_cm⁻¹": 283}, "structure": {"cell": {"a": 3.555, "c": 17.177}, "sites": [["Co", "3a", 0, 0, 0], ["Cl", "6c", 0, 0, 0.2559]], "relaxed_in": "r²SCAN+U+rVV10 (U = 2.3 eV on Co)", "starting_structure": "a measured one from the Crystallography Open Database"}, "notes_on_the_results": {"notes": ["Perturbation theory here doesn't take r²SCAN+U+rVV10 with spin, so the crystal was relaxed again in PBEsol+U, with a U of 3.32 eV on Co. Its cell is then 5.8% larger, and its gap on the k-mesh is 2.32 eV. In our tests on other crystals, without a U, PBEsol's electronic permittivity was typically 10% above measurement, and more at narrow gaps.", "Electronic permittivity ε∞, with the ions held: 4.02 in the plane of a and b and 2.81 along c, with a mean of 3.62. Well below the gap and above the vibrations, the mean gives a refractive index of 1.902, and the birefringence is 0.329, with the lower index for a field along c.", "Born charges in e, as means over directions: Co +1.88 (principal values +1.04, +2.29 and +2.29), Cl −0.94 (principal values −1.15, −1.15 and −0.52).", "Static permittivity, with the ions free and the cell held: 6.46 in the plane of a and b and 3.21 along c, with a mean of 5.38. Of the 1.76 that the ions add to the mean, 1.63 comes from the vibration at 223 cm⁻¹ (kinetic energy 55% Co and 45% Cl). The polar vibrations' mean frequency, weighted by what each adds and taken over inverse squares, is 225 cm⁻¹.", "Optical vibrations at Γ, without the longitudinal shift, in cm⁻¹: 163 (×2), 223* (×2), 242, 249*. Those marked * are infrared-active. The lowest one's kinetic energy is 100% Cl, and the highest one's 55% Co and 45% Cl. With the field that a long polar wave brings, the highest frequency in any direction is 283 cm⁻¹.", "In PBEsol+U the crystal relaxed again to a c axis 7% longer than its ground state's. So a difference from a value for the ground state's structure may be partly the structure's."], "on_the_method": {"caveats": ["In PBEsol+U the crystal relaxed again to a c axis 7% longer than its ground state's. So a difference from a value for the ground state's structure may be partly the structure's."]}}, "run_times": {"this_calculation": ["Our DFT code, PBEsol+U single point, 4 runs (6 atoms, spin-polarised): from 2 s (49 k-points, light settings) to 4 s (100 k-points) on 4 vCPUs (Intel Xeon), summing to 12 s.", "Our DFT code, PBEsol+U search for the lowest filling of the orbitals, 2 runs (6 atoms, 16 k-points, spin-polarised, light settings): 2 to 3 s each on 4 vCPUs (Intel Xeon).", "Our DFT code, PBEsol+U relaxation, 3 runs (6 atoms, spin-polarised): from 13 s (100 k-points, 2 steps) to 33 s (100 k-points, 11 steps) on 4 vCPUs (Intel Xeon), summing to 63 s.", "Our DFT code, PBEsol+U single point with band energies, 2 runs (6 atoms, 289 k-points, spin-polarised): 13 s (bands at 60 k-points) and 32 s (bands at 21 k-points) on 4 vCPUs (Intel Xeon).", "Our DFT code, PBEsol+U DFPT Γ-point phonons, permittivity and Born charges with their ground state (6 atoms, 128 k-points, 128-point k-mesh for the field's response in a reduced basis, spin-polarised): 79 s on 16 vCPUs (Intel Xeon).", "Together these used 29 vCPU-minutes."]}}